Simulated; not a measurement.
{"formula": "Sr2LaNbO6", "space_group": "C2/m", "property": "spin–orbit splittings at the band edges", "method": {"name": "r²SCAN with spin–orbit coupling", "program": "dft", "known_error": "In our tests on 11 semiconductors with no atom heavier than tellurium, r²SCAN's split-off energies were typically 5% under the measured ones (in Carrier and Wei, arXiv:cond-mat/0403409), while its gaps are usually too narrow, and its spin splittings have had only one test against measurement (Sakano et al., arXiv:1205.3005)."}, "notes": ["The bands, and so the gap, were made self-consistent with spin–orbit coupling, with no atom moved.", "The crystal has an inversion, which with time reversal keeps every level twofold, so no band's spins are split.", "Coordinates of k are in the reciprocal axes of the conventional cell.", "The remaining notes are on the crystal's structure and ground state.", "In a wide-gap oxide of Ti, V, Nb, Ta, Mo or W, the gap in r²SCAN is typically 0 to 15% below the measured edge of absorption, by our tests."], "structure": {"cell": {"a": 10.197, "b": 5.969, "c": 6.018, "beta": 124}, "sites": [["Sr", "4i", 0.2455, 0, 0.7239], ["La", "2a", 0, 0, 0], ["Nb", "2d", 0, 0.5, 0.5], ["O", "4i", 0.2779, 0, 0.1696], ["O", "8j", 0.0631, 0.266, 0.3391]], "relaxed_in": "r²SCAN", "starting_structure": "a calculated one from the Alexandria database"}, "values": {"r²SCAN_gap_without_the_coupling_eV": 3.66, "r²SCAN_gap_with_the_coupling_eV": 3.65, "valence_top_at": "zone-boundary point k = (0, 0, 0.5)", "conduction_bottom_at": "Γ", "valence_spin_splitting_meV": 0, "valence_spin_splitting_coefficient_α_eV_Å": 0, "conduction_spin_splitting_meV": 0, "conduction_spin_splitting_coefficient_α_eV_Å": 0}, "ground_state": {"method": "r²SCAN", "program": "dft", "energy_above_hull_meV_per_atom": 32, "magnetic_order": "none"}, "notes_on_the_results": {"notes": ["Without the coupling, neither edge is a threefold level that lies clear of the other bands, so no split-off energy is given.", "The remaining notes are on the crystal's structure and ground state.", "Another structure of this formula, one built by analogy with a form of Sr₂YNbO₆, in space group P2_1/c, lies 16 meV per atom below the crystal."]}, "run_times": {"this_property": ["r²SCAN+SOC single point with band energies (10 atoms, 4×4×4 k-mesh, with a search for the band edges over many further k-points): 8 s on 16 vCPUs (AMD EPYC)."]}}